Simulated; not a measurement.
{"step": "the O vacancy + H₂ → 2 H on its cations", "site": "a vacancy of O", "place": "0.3 Å into the amorphous HfO₂ from interface 1, the upper cation-terminated (001) face of InP under HfO₂", "stack": "HfO₂ on In-terminated InP(001)", "series": ["the reactions of one O vacancy (at O89, a vacancy of O) in a stack of HfO₂ on In-terminated InP(001), by the reagent"], "model": "The clean cell has 221 atoms and is 11.8 × 11.8 Å in the plane. It repeats 16 Å of InP and 12 Å of amorphous HfO₂, with no vacuum. The cell is a periodic stack of 16 Å of InP(001), at its own r²SCAN lattice in the plane, and 12 Å of amorphous HfO₂, of about 9.7 g/cm³. The channel's two faces have 36 In–O and 2 In–H bonds. Two of the crystal's own bonds beside them have opened. The film has just enough oxygen to close every shell. The learned potentials NEP89 and PET-MAD melted the film and cooled it over about 160 ps, with restraints that kept the faces' chosen bonds, the layers and a small dipole, and kept it from crystallising. It was chosen from several such quenches for a clean gap and a weak field in the channel, in r²SCAN. r²SCAN made and undid 24 defects in it, to let it settle, and relaxed its atoms and its period. A real interface has many local structures, and this is only one model.", "method": "Plane-wave PAW DFT in our DFT code, with waves that fade out about a cutoff of 510 eV and end at 561, the one k-point (¼, ¼, ¼) and 0.01 eV of Gaussian smearing. A model of springs sketched routes for this step, with its possible partners and the sides from which they meet. A learned potential followed those, and proposed 2 routes. The meta-GGA r²SCAN took a single point at each one's top, and relaxed the ends of the lowest 1, with all atoms free in a fixed lattice. It ran a climbing-image nudged elastic band of five inner images on 1 of them. That path dipped under an end, so it was run again from the dip. The screened hybrid HSE06 then relaxed that route's ends and band again. The values in the double range-separated hybrid HISS are single points on HSE06's structures. The values in r²SCAN+rVV10 and the GGA RPBE are single points on r²SCAN's structures. The periodic images of each stage's fitted dipole are removed by this study's own model of layered dielectrics. Every functional's start, top and end were solved with a search for lower electronic states. This is one step at one site of one model, and another mechanism can be lower. The energies have no vibrations, tunnelling or temperature.", "known_errors": "Against 10 measured activation energies of H₂'s reaction with dangling bonds and of the H's loss, with zero-point terms, HSE06 was 0.35 eV off on average (16% of their size). That missed our marks, but beat predicting no change between like cases. The others' mean misses were: HISS 0.36 eV (17%), r²SCAN 0.39 eV (18%). At the Si and Ge of a channel, its barriers counted from H₂ in the gas were on average 0.33 eV too low (21%), and its energies to free an H atom 0.48 eV too high (18%). Some of the measured barriers count from H₂ dissolved in the oxide, which could move that first error by 0.1 eV (6%) either way. Those are all in Si, SiGe, SiC or SiO₂, and no other material's, passivant's or step's energy was checked. In 162 cases drawn at random, a wider search from another seed found a top over 0.1 eV lower in r²SCAN for 11, by up to 1.05 eV (65% of its barrier). In 124 cases, VASP's r²SCAN barrier on the same structures differed by 0.01 eV on average (0.9%). A site alone was relaxed once from the clean stack's structure, with no search for lower forms. ", "notes": ["In HSE06 the program warned that an end may lie above its minimum, which would make the barrier from it too low.", "In HSE06 the path dips at least 0.19 eV under its end on that side of the top, so the barrier from that dip is higher.", "HSE06's band came to another top than r²SCAN's, with an atom over 0.7 Å away. So their barriers differ by the route as well as by the functional, and the top's vibrations aren't those of HSE06's."], "conventions": "The reaction energy is the end's less the start's. Each is this route's own local minimum, with the reactants or the products side by side, and their lowest form can lie well under it. Atoms keep their numbers in the clean stack, but for added ones and the site's own H, which follow those, and z runs across the layers. Each near atom is given in one periodic image, so a bond may cross the cell's edge. An IAO charge is an atom's charge in our DFT code's intrinsic atomic orbitals.", "bonds_in_HSE06": {"broken": ["In86–Hf210", "H222–H223"], "formed": ["In83–H222", "In86–H223", "Hf210–H223"]}, "barrier_eV": {"HSE06": 0.58, "HISS": 0.63}, "reverse_barrier_eV": {"HSE06": 0.17, "HISS": 0.31}, "reaction_energy_eV": {"HSE06": 0.41, "HISS": 0.32}, "agreement_of_the_functionals": {"all_give_the_reaction_energy_one_sign": true}, "paths": {"HSE06": {"distance_along_it_angstrom": [0.0, 2.69, 4.65, 6.47, 9.08, 10.73, 13.35], "uncorrected_energy_eV": [0.0, 0.51, 0.43, 0.58, 0.25, 0.23, 0.42], "lengths_angstrom": {"In83–H222": [3.47, 2.52, 2.53, 2.26, 3.26, 1.9, 1.81], "In86–Hf210": [2.91, 2.94, 2.91, 2.94, 3.01, 3.35, 3.36], "In86–H222": [3.47, 2.41, 2.42, 2.84, 2.99, 3.51, 2.71], "In86–H223": [4.06, 3.02, 2.77, 2.23, 2.08, 1.72, 1.75], "Hf210–H223": [4.18, 3.84, 4.0, 2.81, 2.02, 1.95, 1.97], "H222–H223": [0.75, 0.76, 0.75, 0.77, 0.91, 1.88, 2.28]}}}, "rates": {"about": "Estimates as (kT/h) exp(−barrier/kT), with any zero-point term above, and with no entropy or tunnelling. They are for atoms that already lie as at that end, so the supply of a reactant isn't in them. A barrier under 0.15 eV has none, nor has a path with no top between its ends, or an end that is held or that lies over a dip. The isotope ratio is from the harmonic partition functions of the modes above. An error of 0.1 eV is a factor of 18 at 125 °C, and of 6 at 400 °C.", "forward at 125 °C": {"log10_per_second": {"HSE06": 6.7, "HISS": 6.0}, "rate_over_that_with_D_for_every_moving_H": 3.5}, "forward at 400 °C": {"log10_per_second": {"HSE06": 9.4, "HISS": 9.1}, "rate_over_that_with_D_for_every_moving_H": 2.5}, "reverse at 125 °C": {"rate_over_that_with_D_for_every_moving_H": 2.0}, "reverse at 400 °C": {"rate_over_that_with_D_for_every_moving_H": 1.7}}, "electrons_in_HSE06": {"gap of InP, eV": 1.32, "start": {"iao_charges": {"H222": -0.02, "H223": 0.04, "Hf210": 1.36, "In86": 0.17, "In83": 0.87}, "localised orbitals over the valence edge of InP": [{"eV": 0.81, "spin": "both", "filling": 1.0, "largest_shares": {"In86": 0.33, "P77": 0.12, "Hf210": 0.11, "P78": 0.07}}]}, "top": {"iao_charges": {"H222": -0.02, "H223": 0.03, "Hf210": 1.35, "In86": 0.22, "In83": 0.88}, "localised orbitals over the valence edge of InP": [{"eV": 0.89, "spin": "both", "filling": 1.0, "largest_shares": {"In86": 0.26, "Hf210": 0.1, "P77": 0.09, "H223": 0.08}}]}, "end": {"iao_charges": {"H222": -0.24, "H223": -0.21, "Hf210": 1.39, "In86": 0.65, "In83": 0.77}, "localised orbitals over the valence edge of InP": [{"eV": -0.04, "spin": "both", "filling": 1.0, "largest_shares": {"P80": 0.19, "H222": 0.16, "P64": 0.05, "In83": 0.03}}]}}, "ends_in_HSE06": {"start": [{"atom": "H222", "bonds_angstrom": {"H223": 0.749}}, {"atom": "H223", "bonds_angstrom": {"H222": 0.749}}, {"atom": "Hf210", "bonds_angstrom": {"O177": 1.985, "O217": 1.996, "O140": 2.021, "O124": 2.089, "O98": 2.12, "In86": 2.912}}, {"atom": "In86", "bonds_angstrom": {"O97": 2.209, "P77": 2.626, "P78": 2.68, "Hf210": 2.912}, "bond_angles_degrees": [91.2, 97.8, 104.6, 109.2, 123.1, 128.3]}, {"atom": "In83", "bonds_angstrom": {"O140": 2.103, "O137": 2.176, "O95": 2.192, "P80": 2.626, "P73": 2.757}}], "end": [{"atom": "H222", "bonds_angstrom": {"In83": 1.807}}, {"atom": "H223", "bonds_angstrom": {"In86": 1.754, "Hf210": 1.971}, "bond_angles_degrees": [128.9]}, {"atom": "Hf210", "bonds_angstrom": {"O177": 1.966, "H223": 1.971, "O140": 1.973, "O217": 2.009, "O124": 2.068, "O98": 2.112}}, {"atom": "In86", "bonds_angstrom": {"H223": 1.754, "O97": 2.096, "P78": 2.544, "P77": 2.553}, "bond_angles_degrees": [89.5, 104.9, 106.5, 114.6, 116.2, 123.3]}, {"atom": "In83", "bonds_angstrom": {"H222": 1.807, "O140": 2.165, "O95": 2.248, "O137": 2.314, "P80": 2.699, "P73": 2.817}}]}, "near_atoms_in_HSE06_angstrom": {"start": {"H223": [2.94, -2.38, 0.73], "H222": [2.42, -2.23, 0.21], "In86": [-1.01, -1.77, 0.0], "O140": [1.33, -0.13, 1.82], "In83": [2.06, 1.22, 0.38], "Hf210": [-0.4, -0.75, 2.66], "P77": [-2.29, -0.36, -1.81], "P80": [0.71, 2.46, -1.49], "O99": [-2.2, 2.28, 0.73], "In72": [-0.72, 1.12, -3.12], "P78": [0.58, -3.15, -1.65], "O124": [-0.76, 1.07, 3.62], "In87": [-3.6, 1.29, -0.49], "P73": [3.57, -0.07, -1.54], "O217": [-2.36, -1.1, 2.86], "O137": [1.96, 2.89, 1.77], "O98": [-0.28, -2.87, 2.74], "In65": [2.19, -1.69, -3.02], "O95": [3.61, 0.85, 1.89], "Hf207": [-2.01, 2.56, 2.73], "O97": [-2.38, -3.28, 0.84], "Hf220": [2.67, -0.62, 3.41], "O177": [0.83, -1.05, 4.19], "Hf195": [-2.36, -3.29, 2.99], "O209": [3.12, -2.5, 3.12], "In81": [1.96, -4.84, -0.46], "Hf196": [1.53, -3.84, 3.25], "Hf161": [3.48, 2.57, 3.17], "O94": [5.0, -1.68, 1.49], "O93": [2.23, -4.89, 1.6], "In82": [5.47, -1.36, -0.53], "Hf145": [-3.6, -0.44, 4.44], "In85": [-3.57, -4.59, -0.17]}, "top, those over 0.1 Å from the start": {"H223": [0.0, 0.0, 0.0], "H222": [0.16, 0.54, -0.53], "In86": [-1.13, -1.93, 0.05], "P80": [0.81, 2.57, -1.56], "O97": [-2.45, -3.39, 0.88]}, "end, those over 0.1 Å from the start": {"H223": [-0.78, -0.68, 0.88], "H222": [0.96, -0.26, -0.54], "In86": [-1.11, -1.99, -0.24], "O140": [1.22, -0.08, 2.07], "In83": [1.9, 1.01, 0.33], "Hf210": [-0.48, -0.76, 2.82], "P80": [0.79, 2.61, -1.54], "In72": [-0.62, 1.19, -3.07], "P78": [0.7, -3.15, -1.61], "O124": [-0.91, 1.01, 3.79], "P73": [3.71, -0.01, -1.57], "O217": [-2.45, -1.14, 2.83], "In65": [2.27, -1.57, -2.97], "O95": [3.53, 0.75, 1.86], "Hf220": [2.59, -0.64, 3.5], "O177": [0.75, -1.12, 4.32], "In81": [2.05, -4.87, -0.4], "Hf161": [3.39, 2.49, 3.15]}}, "run_times": ["r²SCAN relaxation in our DFT code (221 atoms): 172 s on 16 vCPUs (AMD EPYC).", "r²SCAN single point with a search for lower states in our DFT code, 5 runs (220 to 222 atoms): 195 to 466 s each on 32 vCPUs (AMD EPYC, AMD EPYC 9755, Intel Xeon).", "sketches of the reaction's routes from a model of springs: 5 s on 2 vCPUs (AMD EPYC).", "searches for saddles and their ends with a learned potential, and not DFT (222 atoms): 36 s on one shared H100.", "r²SCAN single point in our DFT code, 2 runs (222 atoms): 121 to 130 s each on 16 vCPUs (AMD EPYC 9755).", "r²SCAN relaxation of a reaction's end in our DFT code, 5 runs (220 to 222 atoms): 102 to 1,094 s each on 16 vCPUs (AMD EPYC, AMD EPYC 9755, Intel Xeon, Intel Xeon 6975P-C).", "r²SCAN elastic band in our DFT code, 2 runs (222 atoms): 953 to 1,323 s each on 32 vCPUs (AMD EPYC, Intel Xeon).", "HSE06 relaxation in our DFT code (221 atoms): 416 s on 32 vCPUs (AMD EPYC).", "HSE06 single point with a search for lower states in our DFT code (221 atoms): 71 s on one H200.", "HSE06 relaxation of a reaction's end in our DFT code, 3 runs (220 to 222 atoms): 750 to 816 s each on 32 vCPUs (AMD EPYC, AMD EPYC 9755, Intel Xeon).", "HSE06 elastic band in our DFT code (222 atoms): 255 s on one H100.", "HSE06 single point with a search for lower states in our DFT code, 4 runs (220 to 222 atoms): 70 to 73 s each on one H100.", "HISS single point with a search for lower states in our DFT code, 4 runs (220 to 222 atoms): 87 to 89 s each on one H100.", "HISS single point with a search for lower states in our DFT code (221 atoms): 102 s on one H200.", "RPBE single point with a search for lower states in our DFT code, 5 runs (220 to 222 atoms): 85 to 429 s each on 32 vCPUs (AMD EPYC, Intel Xeon).", "r²SCAN+rVV10 single point with a search for lower states in our DFT code, 5 runs (220 to 222 atoms): 134 to 443 s each on 32 vCPUs (AMD EPYC, AMD EPYC 9755, Intel Xeon).", "r²SCAN displacements of hydrogen in our DFT code, 3 runs (222 atoms): 528 to 691 s each on 16 vCPUs (AMD EPYC)."]}